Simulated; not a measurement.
{"formula": "BiIBr4", "space_group": "C2/c", "property": "electric field gradients and quadrupole couplings", "method": {"name": "r²SCAN+rVV10", "program": "dft", "known_error": "In our tests on 74 crystals, 83 quadrupole couplings of various elements lay typically 10% from the measured ones, and within 25% four times in five, though small ones can be far off."}, "notes": ["The gradients are for atoms at rest. Vzz is the tensor's principal value of largest size. A coupling is the size of eQVzz/h, for the isotope's tabulated quadrupole moment Q (Stone, IAEA, INDC(NDS)-0833, 2021, and for Bi arXiv:2503.19488). A site's number counts its element's sites in the structure's order. The gradients are calculated with harder PAW data than usual, which can change the gradients at elements other than Bi by about a tenth.", "Spin–orbit coupling is left out, which can move the gradients at and beside Bi and I. In our tests it moved some heavy elements' by next to nothing, and Bi's in Bi₂Se₃ by over half.", "The remaining notes are on the crystal's structure and ground state.", "The gap of a halide in r²SCAN+rVV10 is typically 25 to 35% too narrow, by our tests.", "With spin–orbit coupling a gap in r²SCAN+rVV10 is usually too narrow, so it needn't be nearer the real one than the gap without."], "caution": "Some of these results are doubtful; see the notes after them.", "values": {"sites": {"Bi": {"Vzz_1e21_V_per_m2": 7.61, "asymmetry": 0.05, "Vzz_axis": "at 61° to its shortest bond (to Br)", "isotope": "209Bi", "quadrupole_coupling_size_MHz": 77.6, "highest_NQR_line_MHz": 12.9}, "I": {"Vzz_1e21_V_per_m2": 171, "asymmetry": 0.01, "isotope": "127I", "quadrupole_coupling_size_MHz": 2853, "highest_NQR_line_MHz": 856}, "Br1": {"Vzz_1e21_V_per_m2": 37.9, "asymmetry": 0.86, "isotope": "79Br", "quadrupole_coupling_size_MHz": 283, "highest_NQR_line_MHz": 158}, "Br2": {"Vzz_1e21_V_per_m2": -26.5, "asymmetry": 0.33, "isotope": "79Br", "quadrupole_coupling_size_MHz": 198, "highest_NQR_line_MHz": 101}}}, "structure": {"cell": {"a": 6.532, "b": 20.442, "c": 6.994, "beta": 92.8}, "sites": [["Bi", "4e", 0, 0.0588, 0.25], ["I", "4e", 0, 0.6652, 0.25], ["Br", "8f", 0.162, 0.1623, 0.0061], ["Br", "8f", 0.2576, 0.036, 0.5937]], "relaxed_in": "r²SCAN+rVV10", "starting_structure": "a calculated one from the Alexandria database"}, "ground_state": {"method": "r²SCAN+rVV10", "program": "dft", "energy_above_hull_meV_per_atom": 50, "magnetic_order": "none"}, "notes_on_the_results": {"notes": ["By Löwdin's projections, Bi's p orbital along the axis of Vzz holds 0.65 electrons, and the two across it 0.68 each on average. These counts move charge from anions to cations, so they compare only between sites with like neighbours, and to about 0.03 electron. In our tests an imbalance of under 0.2 electron followed the gradient poorly.", "Where the asymmetry is near 1, Vzz's sign and axis say little.", "The remaining notes are on the crystal's structure and ground state.", "The crystal's relaxation moved far from the starting structure."]}, "run_times": {"this_property": ["r²SCAN+rVV10 single point with electric field gradients (12 atoms, 108 k-points, 800 eV cutoff): 53 s on 16 vCPUs (Intel Xeon).", "r²SCAN+rVV10 single point (12 atoms, 108 k-points): 19 s on 16 vCPUs (Intel Xeon).", "Together these used 19 vCPU-minutes."]}}